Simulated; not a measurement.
{"conductor": "TiN (rock salt)", "boundary": "Σ5 (210)[001] symmetric tilt boundary", "disorientation_deg": 36.9, "series": ["The resistance of grain boundaries in TiN (rock salt): symmetric tilt about [001]", "The resistance of grain boundaries in TiN (rock salt): symmetric tilt about [11-2]", "The resistance of grain boundaries in TiN (rock salt): the misorientation of the (310) twin, on other planes through [001]", "The resistance of the Σ5 (210)[001] symmetric tilt boundary in cubic conductors"], "method": "Landauer transmission at zero bias between two semi-infinite perfect crystals, from plane-wave PAW DFT in our DFT code, in r²SCAN, PBEsol and LAK (the meta-GGA of Lebeda, Aschebrock and Kümmel), all on one structure. The junction's potential comes from a slab of 104 atoms, with about 15 Å or more of each crystal, k-points that span 57 Å or more, Fermi–Dirac occupations at 300 K and no search for lower electronic states. Each crystal's potential comes from a bulk run of its own. The plane waves fade out smoothly around 510 eV in r²SCAN, 480 eV in PBEsol and 570 eV in LAK. The conductance per area, G, is averaged over the electrons' energies at 300 K, with the atoms at rest, and is summed over 489 inequivalent k-points in r²SCAN, which the program refined. With G₁ and G₂ the perfect crystals' ballistic conductances, the specific resistance is 1/G − (1/G₁ + 1/G₂)/2, a formula that takes the arriving electrons' directions to be randomised. 1 fΩ m² is 10⁻¹⁵ Ω m². In r²SCAN, PBEsol and LAK we left out the program's second self-consistent run, at 300 K and on refined k-points.", "structure_found_by": "The clean boundary is flat, ordered and at 0 K. 659 trials on interatomic potentials, ranked by the learned potential PET-MAD, proposed its forms, at the crystal's own composition. r²SCAN relaxed the best in a periodic bicrystal, whose boundaries are about 13 Å apart, and this is the lowest that ended soundly, or the simplest that ties with it. It was then set between two perfect crystals at r²SCAN's lattice, which were held at the offset of that bicrystal's grains, and r²SCAN relaxed the 20 Å between them again, in a slab with about 7 Å or more of each.", "tests": "On 15 ordered grain boundaries in 11 conductors, 25 Å of each crystal in the slab changed the resistance by at most 0.5%. Relaxing a region about 10 Å thicker around each of those boundaries changed its resistance by at most 2%. As a second code, SIESTA with TBtrans repeated 200 of our smaller ordered boundaries in PBEsol, on the same structures and by the same formula. Of those, 95 had a guest, and 183 were drawn at random. It gave no result on 2 more. Our DFT code's whole resistance differed from SIESTA's by a median 1.3%, and by at most 20%.", "lab_check": "We found no usable measurement of the resistance of a boundary or fault in such a compound. On elemental metals' clean boundaries this method missed its lab check, as in earlier studies, since real polycrystals resisted up to several times as much.", "doubts": ["Some of these results are doubtful; see the notes after them."], "results": {"r²SCAN": {"specific_resistance_fOhm_m2": 1.8, "conductance_per_fOhm_m2": 0.3816, "perfect_crystal's_ballistic_conductance_per_fOhm_m2": 1.22, "percent_of_channels_reflected": 68.8, "program's_estimate_of_the_k_sum's_error_in_the_conductance_percent": 0.8}, "PBEsol": {"specific_resistance_fOhm_m2": 1.75, "conductance_per_fOhm_m2": 0.3892, "perfect_crystal's_ballistic_conductance_per_fOhm_m2": 1.22, "percent_of_channels_reflected": 68.1, "program's_estimate_of_the_k_sum's_error_in_the_conductance_percent": 0.7}, "LAK": {"specific_resistance_fOhm_m2": 1.87, "conductance_per_fOhm_m2": 0.373, "perfect_crystal's_ballistic_conductance_per_fOhm_m2": 1.23, "percent_of_channels_reflected": 69.6, "program's_estimate_of_the_k_sum's_error_in_the_conductance_percent": 0.8}}, "range_across_methods_as_percent_of_their_mean": 6.4, "resistivity_that_one_such_boundary_across_a_line_every_10_nm_would_add_uOhm_cm": {"r²SCAN": 18.0, "PBEsol": 17.5, "LAK": 18.7}, "copper_calculated_likewise": {"boundary": "Σ5 (210)[001] symmetric tilt boundary", "specific_resistance_fOhm_m2": {"r²SCAN": 0.142, "PBEsol": 0.14, "LAK": 0.146}, "this_boundary's_over_that": {"r²SCAN": 13, "PBEsol": 12, "LAK": 13}}, "the_boundary": {"about": "In r²SCAN, for the clean boundary in the periodic bicrystal. A bond joins unlike atoms within 2.64 Å. An atom is disturbed if its neighbours lie, as a root mean square, over a tenth of the shortest bond from their places in either grain.", "lattice_constants_A": [4.232, 4.232, 4.232], "energy_J_m2": 1.81, "excess_volume_A3_per_A2": 0.96, "repeat's_area_A2": 20.0, "the_boundary's_plane_is": "a glide plane", "disturbed_atoms_per_nm2": 59.9, "net_bonds_missing_per_nm2": 20.0, "shortest_distances_A": {"bicrystal": {"N–N": 2.89, "N–Ti": 1.94, "Ti–Ti": 2.89}, "bulk": {"N–N": 2.99, "N–Ti": 2.12, "Ti–Ti": 2.99}}}, "its_electrons": {"method": "r²SCAN", "percent_reflected_at_0.15_eV_below_the_Fermi_level_at_it_and_0.15_eV_above": [71, 69, 66], "least_and_most_Bader_charge_e": {"between_the_crystals": {"N": [-1.88, -1.75], "Ti": [1.75, 1.86]}, "in_the_lower_crystal": {"N": -1.83, "Ti": 1.84}}}, "structure": {"repeat_in_the_plane_A": [[4.2322, 0.0, 0.0], [-2.1161, 4.7317, 0.0]], "lower_crystal": {"fills_the_heights_below_A": 3.32, "vectors_A": [[-4.2322, 0.0, 0.0], [-2.1161, -4.7317, 0.0], [-2.1161, -1.8927, 0.9463]], "atoms_A": [["Ti", -2.116, 3.312, 3.793], ["N", 0.0, 2.366, 6.632]]}, "atoms_between_A": [["N", 0.0, 3.312, 3.782], ["Ti", 2.116, 3.316, 3.8], ["N", 2.116, 1.423, 4.737], ["Ti", 0.0, 1.43, 4.735], ["N", 2.116, 4.258, 5.697], ["Ti", 0.0, 4.251, 5.66], ["N", 0.0, 2.372, 6.64], ["Ti", 2.116, 2.349, 6.634], ["N", 2.116, 0.471, 7.551], ["Ti", 0.0, 0.474, 7.59], ["Ti", 0.0, 3.356, 8.517], ["N", 2.116, 3.305, 8.536], ["Ti", 2.116, 1.394, 9.447], ["N", 0.0, 1.407, 9.474], ["N", 0.0, 4.26, 10.45], ["Ti", 2.116, 4.161, 10.499], ["Ti", 0.0, 2.309, 11.22], ["N", 2.116, 2.354, 11.385], ["Ti", 2.116, 0.617, 12.247], ["N", 0.0, 0.54, 12.282], ["N", 2.116, 0.54, 14.246], ["Ti", 0.0, 0.617, 14.282], ["N", 0.0, 2.354, 15.144], ["Ti", 2.116, 2.309, 15.309], ["Ti", 0.0, 4.161, 16.03], ["N", 2.116, 4.26, 16.079], ["N", 2.116, 1.407, 17.055], ["Ti", 0.0, 1.394, 17.082], ["N", 0.0, 3.305, 17.992], ["Ti", 2.116, 3.356, 18.011], ["Ti", 2.116, 0.474, 18.939], ["N", 0.0, 0.471, 18.977], ["N", 2.116, 2.372, 19.888], ["Ti", 0.0, 2.349, 19.895], ["N", 0.0, 4.258, 20.832], ["Ti", 2.116, 4.251, 20.869], ["N", 0.0, 1.423, 21.791], ["Ti", 2.116, 1.43, 21.793], ["N", 2.116, 3.312, 22.747], ["Ti", 0.0, 3.316, 22.729]], "upper_crystal": {"fills_the_heights_above_A": 23.209, "vectors_A": [[4.2322, 0.0, 0.0], [2.1161, 4.7317, 0.0], [2.1161, 1.8927, 0.9463]], "atoms_A": [["Ti", 4.232, 1.42, 17.057], ["N", 2.116, 2.366, 19.896]]}}, "notes_on_the_results": {"doubts": ["In the transmission's longer slab r²SCAN leaves a force of 0.14 eV/Å on a relaxed atom."]}, "run_times": ["r²SCAN relaxation between two leads, in our DFT code (68 atoms): 127 s on 32 vCPUs (Intel Xeon).", "r²SCAN transmission in our DFT code (104 atoms): 885 s on 32 vCPUs (Intel Xeon).", "PBEsol transmission in our DFT code (104 atoms): 353 s on 32 vCPUs (Intel Xeon).", "LAK transmission in our DFT code (104 atoms): 323 s on 32 vCPUs (AMD EPYC)."]}